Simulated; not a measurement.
{"formula": "Ni2NbAl", "space_group": "Fm-3m", "property": "core-level shift in X-ray photoemission", "of": {"line": "Al 2p", "reference": "aluminium, in space group 225"}, "method": {"name": "r²SCAN without spin–orbit coupling, with a core electron lifted to the Fermi level on one atom in a supercell of 32 atoms, and the valence electrons relaxed (ΔSCF). Our own script subtracts the reference crystal's result", "program": "VASP 6.6.1", "known_error": "In our tests on 43 lines of metals it missed the measured shifts by 0.3 eV on average, and Pd's and Pt's in intermetallics were about 0.6 too high."}, "notes": ["A positive shift is a higher binding energy than the reference's. The initial-state part is from the level's depth in the ground state, and the screening part is positive where the hole is screened less well than in the reference. Satellites, vibrations and surfaces are left out.", "The level's depth is from the crystal's own cell, and the screening part from two runs of the supercell with the same settings, with the hole and without. There the hole's atom is a species of its own, and the others may have softer PAW files.", "The reference was calculated at its measured structure.", "The remaining notes are on the crystal's structure and ground state.", "A real form can lie above another if it is made at high pressure or temperature. DFT can also misrank two forms, as r²SCAN puts rutile above anatase, and hcp Co above bcc."], "values": {"binding_energy_from_the_fermi_level_eV": 72.16, "binding_energy_shift_eV": -0.54, "initial_state_part_eV": -0.95, "screening_part_eV": 0.42, "counted_from": "the Fermi level", "reference_counted_from": "the Fermi level"}, "structure": {"cell": {"a": 5.948}, "sites": [["Ni", "8c", 0.25, 0.25, 0.25], ["Nb", "4a", 0, 0, 0], ["Al", "4b", 0.5, 0.5, 0.5]], "relaxed_in": "r²SCAN", "starting_structure": "a calculated one from the Materials Project"}, "ground_state": {"method": "r²SCAN", "program": "our DFT code", "energy_above_hull_meV_per_atom": 19, "magnetic_order": "none"}, "notes_on_the_results": {"notes": ["The remaining notes are on the crystal's structure and ground state.", "The crystal lies 19 meV per atom above another structure of this formula, one from Alexandria in space group P6_3/mmc."]}, "run_times": {"this_property": ["VASP, r²SCAN ground state with its core levels, 2 runs: 12 s (1 atom, 23×23×23 k-mesh) and 2.1 min (4 atoms, 16×16×16 k-mesh) on 16 vCPUs (AMD EPYC).", "VASP, r²SCAN ΔSCF core-level binding energy from a ground state and a core-hole run, 2 runs (4×4×4 k-mesh): 77 s (27 atoms) and 2.1 min (32 atoms) on 16 vCPUs (AMD EPYC).", "Together these used 91 vCPU-minutes.", "Its runs, timed or not, include those on its reference."]}}